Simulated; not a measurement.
{"formula": "AcB3O6", "space_group": "Ibam", "property": "refractive index and optical absorption", "method": {"name": "r²SCAN by independent particles, moved to HSE06's gap, without excitons, local fields, phonons or spin–orbit coupling", "program": "dft", "known_error": "In our tests on 54 crystals with direct gaps over 1.2 eV, it missed the refractive index measured below the gap by 3% on average, while Abbe numbers were about a quarter too high, and absorption near the edge was often only half the measured."}, "notes": ["The onsets share the error of HSE06's gap. In our tests on 19 crystals other than halides to which it gave over 6 eV, HSE06 missed the measured gap, mostly an edge of absorption, by 0.65 eV on average, and was usually too narrow.", "The remaining notes are on the crystal's structure and ground state.", "The gap in r²SCAN is typically 20 to 30% too narrow, by our tests."], "caution": "The crystal's structure or ground state is in some doubt; see the notes after the results.", "structure": {"cell": {"a": 6.632, "b": 8.509, "c": 8.146}, "sites": [["Ac", "4a", 0, 0, 0.25], ["B", "4b", 0.5, 0, 0.25], ["B", "8j", 0.0995, 0.3261, 0], ["O", "8j", 0.0411, 0.1758, 0], ["O", "16k", 0.1369, 0.4056, 0.1473]], "relaxed_in": "r²SCAN", "starting_structure": "a calculated one from the Alexandria database"}, "values": {"refractive_index_at_long_wavelengths": 1.69, "electronic_permittivity": 2.86, "refractive_index_at_589_nm": 1.71, "refractive_index_at_589_nm_by_polarisation": {"along a": 1.68, "along b": 1.72, "along c": 1.72}, "birefringence_at_long_wavelengths": 0.042, "birefringence_at_589_nm": 0.043, "abbe_number": 76, "onset_of_direct_absorption_at_1_per_μm_eV": 7.86, "onset_above_band_gap_eV": 1.18, "onset_of_direct_absorption_at_10_per_μm_eV": 8.51, "direct_absorption_at_589_nm_per_μm": 0, "efficiency_of_an_ideal_solar_cell_0.5_μm_thick_by_direct_absorption_percent": 0.0}, "ground_state": {"method": "r²SCAN", "program": "dft", "energy_above_hull_meV_per_atom": 30, "magnetic_order": "none"}, "notes_on_the_results": {"notes": ["Every transition is moved up by 1.14 eV, which makes the least direct gap 6.71 eV, as in HSE06. The band gap in HSE06 is 6.68 eV, and without phonons nothing is absorbed between the two.", "The transition across r²SCAN's least direct gap, at Γ, is weak: its Kane energy 2|p|²/m is 0.32 eV, as a mean over polarisations (0.00 along a, 0.00 along b and 0.96 along c). The first transition at that point whose mean Kane energy is 1 eV or more lies 1.15 eV higher.", "Direct absorption that is under 1 per μm, but can still matter in a thick piece, begins at the least direct gap of 6.71 eV.", "Some polarisation reaches 1 per μm at 7.33 eV, and at 8.10 eV all of them do, a spread of 0.77 eV. By axis, it is first reached at 7.97 eV along a, 8.10 eV along b and 7.33 eV along c.", "Up to 14 eV, the mean ε₂, smoothed by 0.1 eV, has peaks of 3.6 at 10.5 eV and 3.6 at 12.7 eV.", "The remaining notes are on the crystal's structure and ground state.", "The crystal lies 30 meV per atom above another structure of this formula, one built by analogy in space group P2_1/c."]}, "run_times": {"this_property": ["HSE06 single point with band energies (20 atoms, 3×3×3 k-mesh, bands at 5 k-points): 20 s on 16 vCPUs (Intel Xeon).", "r²SCAN single point with independent-particle optics, 2 runs (20 atoms, 96 k-points): 18 s (1 k-point for the optics, 62 empty bands) and 5.7 min (81 empty bands, k·p interpolation between the k-points) on 4 vCPUs (AMD EPYC).", "Together these used 29 vCPU-minutes."]}}